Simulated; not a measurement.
{"formula": "Be5Te3Se2", "space_group": "I-4m2", "property": "point defect", "of": {"defect": "N on Se's site"}, "method": {"name": "HSE06 supercell at one k-point, with the atoms held where r²SCAN left them after a search in PBEsol, and corrected for its size", "program": "VASP 6.6.1, with our DFT code for the band gap and the permittivities, and pydefect 0.10.1 for the correction"}, "notes": ["Charges from +1 to −1 were calculated, in a supercell of 90 atoms whose images lie 11.6 Å apart. There, at one mean-value k-point, away from Γ, VASP relaxed nine defect structures with PBEsol, and then, with r²SCAN, the best at each charge that the defect held. A relaxation stops, often at its first step in the second functional, once it is predicted to gain under 4 meV more in the first or 8 meV in the second, and that gain is counted. One that runs out of steps may have up to 50 meV left. The size correction (after Kumagai and Oba) uses a static permittivity of 8.0 to 8.2 by axis.", "Only the nearest neighbours are listed, so longer bonds may be left out.", "The remaining notes are on the crystal's structure and ground state.", "The gap in r²SCAN is typically 20 to 30% too narrow, by our tests.", "With spin–orbit coupling a gap in r²SCAN is usually too narrow, so it needn't be nearer the real one than the gap without."], "caution": "Some of these results are doubtful; see the notes after them.", "values": {"host_band_gap_eV": 2.66, "stable_charges": [0, -1], "transition_levels": [{"charges": "0/-1", "above_valence_band_eV": 0.11, "below_conduction_band_eV": 2.55, "kind": "shallow acceptor"}]}, "structure": {"cell": {"a": 3.871, "c": 27.197}, "sites": [["Be", "2a", 0, 0, 0], ["Be", "4e", 0, 0, 0.1968], ["Be", "4e", 0, 0, 0.4098], ["Te", "2c", 0, 0.5, 0.25], ["Te", "4f", 0, 0.5, 0.6437], ["Se", "4f", 0, 0.5, 0.0451]], "relaxed_in": "r²SCAN", "starting_structure": "a calculated one, made by putting other elements into a structure from the Materials Project or the Crystallography Open Database and relaxing it with the learned potential PET-OMat"}, "ground_state": {"method": "r²SCAN", "program": "our DFT code", "energy_above_hull_meV_per_atom": 34, "magnetic_order": "none"}, "notes_on_the_results": {"notes": ["VASP then ran HSE06 on two of the defect's structures and on the perfect cell, with the atoms held. Those are the states that were stable in r²SCAN or might become so, and the hybrid hasn't tested any other charge. The valence-band top is the perfect cell's highest level, moved by r²SCAN's step from its k-point to the true top, and the gap of 2.7 eV is HSE06's by our DFT code. These values leave out spin–orbit coupling, which narrows the ground state's gap by 0.27 eV.", "As the Fermi level rises through the gap, the defect's charge goes from 0 to −1. (0/−1) is shallow: no deeper state of its hole was found, and a hydrogen-like model with a calculated band mass of 0.53 free-electron masses binds it by roughly 0.11 eV. No positive state was found to be stable in the gap.", "Counting from the valence-band top, the study from r²SCAN's energies, in the same gap, has (0/−1) shallow, about 0.11 eV from the valence-band top by a hydrogen-like model.", "At a charge of −1, it has 4 Be at 1.71 Å, where Se had 4 Be at 2.29 Å.", "In HSE06 some of the charge is in a band at a charge of 0, so that state is left out.", "These further numbers aren't settled. A state at a charge of 0 isn't counted, since some of the charge is in a band. If it is counted, then by HSE06's own states, at 0 and −1, (0/−1) lies 0.08 eV above the valence-band top. The energy of so spread a hole depends on the cell. At its one k-point, the perfect crystal's highest filled level lies 0.20 eV below the valence-band top, and the hole gains up to 0.07 eV by exchange with itself.", "A shallow level's depth isn't the hybrid's own, since the model takes its mass and permittivity from the study in r²SCAN. HSE06 often makes so wide a gap too narrow, by a few tenths of an eV or, in the widest, by over 2 eV, so levels may lie further from one edge or both than is given, and one just inside the true gap may be missed."], "on_the_method": {"known_error": "Only two deep acceptors' levels were checked, which were 0.06 and 0.13 eV deeper than measured."}}, "run_times": {"this_property": ["Our DFT code, r²SCAN single point (10 atoms, 49 k-points): 9 s on 4 vCPUs (AMD EPYC).", "Our DFT code, HSE06 single point with band energies (10 atoms, 49 k-points, bands at 3 k-points): 67 s on 16 vCPUs (AMD EPYC).", "Our DFT code, r²SCAN single point with band energies (10 atoms, 144 k-points, bands at 4 k-points): 11 s on 4 vCPUs (AMD EPYC).", "Our DFT code, r²SCAN DFPT Γ-point phonons, permittivity and Born charges with their ground state (10 atoms, 81 k-points, further k-points of its own for the field's response): 34 s on 16 vCPUs (AMD EPYC).", "pydefect, finite-size charge corrections, 9 runs: 2 to 3 s each on 4 vCPUs (AMD EPYC), summing to 23 s.", "Its runs, timed or not, include those on the perfect crystal, and the semilocal search for the defect's structures."]}}